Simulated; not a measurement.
{"formula": "Sr6ON2F3", "space_group": "C2/m", "property": "magnetic ground state among collinear orders", "method": {"name": "r²SCAN", "program": "dft", "known_error": "On insulators without a U in our tests, it told rightly whether a magnet has a net moment or is an antiferromagnet in 124 of 135, missed measured ordered moments by 0.4 μB on average, and gave an order to 9 of 22 that really have none. Its competing phases and elements may have used any of our builds. Put on one zero, their energies agreed within 0.13 meV per atom in nine of ten, but about one magnetic run in fifty ended in another state."}, "notes": ["The moments are spins alone, and a site's is that within a sphere whose radius is about 0.4 of its atom's shortest bond.", "A label such as Sr1 counts that element's sites, in the structure's order."], "caution": "Some of these results are doubtful; see the notes after them.", "structure": {"cell": {"a": 6.389, "b": 11.588, "c": 6.483, "beta": 104.13}, "sites": [["Sr", "4i", 0.2858, 0, 0.7849], ["Sr", "8j", 0.2197, 0.1667, 0.2279], ["O", "2a", 0, 0, 0], ["N", "4g", 0, 0.3338, 0], ["F", "2d", 0, 0.5, 0.5], ["F", "4h", 0, 0.2299, 0.5]], "relaxed_in": "r²SCAN", "starting_structure": "a calculated one from the Alexandria database"}, "values": {"magnetic_order": "antiferromagnetic", "kind_of_order_is_decided_in_this_method": true, "net_moment_μB_per_formula_unit": 0.0, "site_moments_μB": {"Sr1": [0.03, -0.03], "Sr2": [0.01, -0.01], "N": [0.01, -0.01], "F2": [0.01, -0.01]}, "list_of_orders": [{"order": "the ground state's order (spins opposed in none of the Sr1–Sr1 pairs at 3.40 Å, all at 5.11 Å and 3/4 at 6.49 Å)", "energy_meV_per_magnetic_atom": -10.5}, {"order": "spins opposed in all of the Sr1–Sr1 pairs at 3.40 Å, half at 5.11 Å and half at 6.49 Å", "energy_meV_per_magnetic_atom": -7.6}, {"order": "spins opposed in all of the Sr1–Sr1 pairs at 3.40 Å, half at 5.11 Å and all at 6.49 Å", "energy_meV_per_magnetic_atom": -7.1}, {"order": "spins opposed in all of the Sr1–Sr1 pairs at 3.40 Å, half at 5.11 Å and 1/4 at 6.49 Å", "energy_meV_per_magnetic_atom": -6.2}, {"order": "parallel spins", "energy_meV_per_magnetic_atom": 0}]}, "ground_state": {"method": "r²SCAN", "program": "dft", "energy_above_hull_meV_per_atom": 75}, "notes_on_the_results": {"notes": ["By their coarse meshes of k-points, the list's energies can be several meV off.", "Spins are parallel out to 4.52 Å, and opposed in all of the Sr1–Sr1 pairs at 5.11 Å and in all at 6.39 Å. Each spin is spread over several atoms or lies between them. The spin density's absolute value adds up to 0.92 μB per formula unit, and the moments within atomic spheres, without their signs, to 0.15. The state that counts as parallel spins has a net moment of 1.00 μB per formula unit.", "This is the lowest state found from 17 collinear starts. The list's distances and energies, per magnetic atom, are from rougher runs with fewer k-points, on the structure relaxed from parallel spins. With the full k-points, and relaxed only where that promised a gain, this state lies 10.4 meV per magnetic atom below parallel spins. Relaxing this order promised next to no gain, so its structure is the one to which the parallel start relaxed. Most of the moment lies outside the spheres of the atoms that count as magnetic, so these energies aren't couplings between those atoms' spins. The list leaves out the starts that lost their opposed spins, or that were compared only on other k-points, and some higher states. In the list, the state at 0 is a metal. The atoms that count as magnetic here are 1/3 of the Sr."]}}